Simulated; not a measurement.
{"formula": "Ca3IrIn3Sn2", "space_group": "P-62m", "property": "surface energy and work function", "of": {"face": "(1 0 -1 0)", "termination": "Ca, with Sn at 0.42 Å beneath it as cut"}, "method": {"name": "r²SCAN on a slab", "program": "dft", "known_error": "In our r²SCAN tests, work functions were 0.2 eV too low on average and up to 0.7 (37 faces of 16 crystals), and five elements' mean surface energies within 21% of measurement; compounds' are untested."}, "notes": ["The surface stress is rough: in our test on one face of a metal, it went from 0.8 to 1.9 N/m with the mesh and the thickness.", "The cut breaks 11.7 Ca–In (3.60 Å), 11.7 Ca–Sn (3.24 Å) and 5.8 In–Sn (2.99 Å) bonds per nm², for the two new faces together.", "The slab is bare and stoichiometric. A learned potential (PET-OMat) chose its cut and starting positions, from which r²SCAN relaxed it. A reconstruction may have been missed, and no other thickness was tried.", "The values leave out spin–orbit coupling."], "structure": {"cell": {"a": 7.605, "c": 4.499}, "sites": [["Ca", "3f", 0.3979, 0, 0], ["Ir", "1a", 0, 0, 0], ["In", "3g", 0.7676, 0, 0.5], ["Sn", "2d", "1/3", "2/3", 0.5]], "relaxed_in": "r²SCAN", "starting_structure": "a calculated one from the Alexandria database", "slab": {"atoms": 18, "thickness_A": 13.2, "surface_cell": {"a": 4.5, "b": 7.6, "gamma": 90.0}}}, "values": {"surface_energy_J_per_m2": 0.78, "work_function_eV": 3.42, "tensile_surface_stress_averaged_over_directions_N_per_m": 1.2, "outer_atoms_move_out_from_slab_middle_A": {"Ca": -0.09}}, "ground_state": {"method": "r²SCAN", "program": "dft", "energy_above_hull_meV_per_atom": 30, "magnetic_order": "none"}, "run_times": {"this_property": ["The learned potential PET-OMat, first guess at the structure, which DFT may not use (9 atoms): 11 s on 4 vCPUs (AMD EPYC).", "The learned potential PET-OMat, screening and relaxations of candidate slabs, 3 runs (at most 112 atoms): from 24 s (1 face) to 3.7 min (11 faces) on 16 vCPUs, summing to 4.9 min.", "r²SCAN relaxation in a fixed cell, 4 runs (cell with vacuum): from 45 s (27 atoms, 25 k-points, 5 steps) to 7.6 min (54 atoms, 18 k-points, 6 steps) on 16 vCPUs (Intel Xeon), summing to 11 min.", "r²SCAN single point, 5 runs: from 34 s (27 atoms, 64 k-points, cell with vacuum) to 2.1 min (54 atoms, 39 k-points, cell with vacuum) on 16 vCPUs, summing to 6.5 min.", "r²SCAN single point, 3 runs (9 atoms): from 53 s (960 k-points) to 3.5 min (1,040 k-points) on 4 vCPUs (Intel Xeon), summing to 7.7 min.", "Together these used 6.5 vCPU-hours.", "These runs were for 4 cuts of its faces together."]}}